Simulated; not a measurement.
{"formula": "SnVF4", "space_group": "C2/c", "property": "band gap", "method": {"name": "HSE06, without phonons or spin–orbit coupling, but for the values that name the coupling", "program": "dft", "known_error": "In our tests on 44 magnetic insulators of 3d metals, HSE06 missed the measured gap, mostly an edge of absorption, by 0.7 eV on average, and was usually too wide."}, "notes": ["HSE06's band edges were sought on its k-mesh, at points where the ground state's bands lie at or near their edges, and where its own levels pointed to a narrower gap. So a place that symmetry doesn't fix is usually taken from those bands, and is only rough.", "HSE06 can hold up moments and open a false gap in a compound that is really a metal, as many with one d electron or a mixed valence are.", "That is with the moments along c, and is only an estimate, since a magnet's band edges may be other states in the two methods.", "Coordinates of k are in the reciprocal axes of the conventional cell.", "The remaining notes are on the crystal's structure and ground state.", "r²SCAN+U can choose the wrong magnetic order, or give one to a crystal that really has none."], "values": {"band_gap_eV": 2.06, "gap_type": "indirect", "valence_top_at": "near k = (0.58, 0, −0.07)", "conduction_bottom_at": "near k = (0.5, 0.01, −0.56)", "least_direct_gap_eV": 2.14, "least_direct_gap_at": "near k = (0.5, 0.01, −0.56)", "band_gap_with_spin_orbit_eV": 2.03, "sizes_of_the_largest_moments_within_atomic_spheres_μB": {"V": 2.26}}, "structure": {"cell": {"a": 7.306, "b": 11.229, "c": 5.229, "beta": 125.08}, "sites": [["Sn", "4e", 0, 0.1496, 0.25], ["V", "4e", 0, 0.5784, 0.25], ["F", "8f", 0.1511, 0.2871, 0.6437], ["F", "8f", 0.1977, 0.451, 0.2267]], "relaxed_in": "r²SCAN+U (U = 1 eV on V)", "starting_structure": "a calculated one from the Alexandria database"}, "ground_state": {"method": "r²SCAN+U", "program": "dft", "energy_above_hull_meV_per_atom": 106, "band_gap_eV": 1.17, "band_gap_with_spin_orbit_eV": 1.14, "magnetic_order": "antiferromagnetic"}, "notes_on_the_results": {"notes": ["The gap with spin–orbit coupling is HSE06's, less the 0.03 eV that the coupling takes from the gap in r²SCAN+U on this structure."]}, "run_times": {"this_property": ["HSE06 single point with band energies (12 atoms, 45 k-points, bands at 7 k-points, spin-polarised): 62 s on 16 vCPUs (AMD EPYC)."]}}